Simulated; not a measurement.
{"formula": "C18H15ClN4O2", "space_group": "P-1", "property": "band gap", "method": {"name": "HSE06, without phonons or spin–orbit coupling, but for the values that name the coupling", "program": "dft", "known_error": ""}, "notes": ["Coordinates of k are in the reciprocal axes of the conventional cell."], "structure": {"cell": {"a": 7.535, "b": 7.727, "c": 13.82, "alpha": 79.3, "beta": 81.19, "gamma": 79.07}, "sites": [["C", "2i", 0.0185, 0.1719, 0.251], ["C", "2i", 0.0518, 0.3229, 0.1803], ["C", "2i", 0.0541, 0.5078, 0.8058], ["C", "2i", 0.1179, 0.8085, 0.6647], ["C", "2i", 0.1195, 0.1995, 0.866], ["C", "2i", 0.1258, 0.0073, 0.2353], ["C", "2i", 0.1876, 0.4898, 0.723], ["C", "2i", 0.1963, 0.2834, 0.4903], ["C", "2i", 0.2168, 0.6435, 0.6528], ["C", "2i", 0.2234, 0.4375, 0.4266], ["C", "2i", 0.2528, 0.1735, 0.7862], ["C", "2i", 0.2537, 0.0021, 0.1531], ["C", "2i", 0.2732, 0.1156, 0.4634], ["C", "2i", 0.2738, 0.1605, 0.0868], ["C", "2i", 0.2868, 0.3177, 0.7152], ["C", "2i", 0.3262, 0.4296, 0.3328], ["C", "2i", 0.382, 0.109, 0.3719], ["C", "2i", 0.4089, 0.2631, 0.3067], ["H", "2i", 0.074, 0.625, 0.0671], ["H", "2i", 0.0859, 0.0919, 0.9241], ["H", "2i", 0.1083, 0.8879, 0.2883], ["H", "2i", 0.1148, 0.2878, 0.5617], ["H", "2i", 0.1663, 0.5679, 0.4462], ["H", "2i", 0.3201, 0.6314, 0.5896], ["H", "2i", 0.3255, 0.0395, 0.7829], ["H", "2i", 0.3391, 0.8782, 0.1385], ["H", "2i", 0.3731, 0.1586, 0.0212], ["H", "2i", 0.3906, 0.3019, 0.6524], ["H", "2i", 0.4158, 0.5701, 0.207], ["H", "2i", 0.3976, 0.5176, 0.915], ["H", "2i", 0.4409, 0.9787, 0.3529], ["H", "2i", 0.4432, 0.6356, 0.0526], ["H", "2i", 0.4899, 0.2573, 0.2349], ["O", "2i", 0.3396, 0.5841, 0.2734], ["O", "2i", 0.4745, 0.4081, 0.8961], ["N", "2i", 0.0265, 0.3616, 0.8733], ["N", "2i", 0.1431, 0.9684, 0.6023], ["N", "2i", 0.1768, 0.3176, 0.0996], ["N", "2i", 0.2467, 0.9535, 0.5219], ["Cl", "2i", 0.2581, 0.7616, 0.9495]], "relaxed_in": "r²SCAN+rVV10", "starting_structure": "a measured one from the Crystallography Open Database"}, "values": {"band_gap_eV": 2.17, "gap_type": "direct", "valence_top_at": "zone-boundary point k = (0.5, 0.5, 0.5)", "conduction_bottom_at": "zone-boundary point k = (0.5, 0.5, 0.5)", "least_direct_gap_eV": 2.17, "band_gap_with_spin_orbit_eV": 2.17}, "ground_state": {"method": "r²SCAN+rVV10", "program": "dft", "energy_above_hull_meV_per_atom": 236, "band_gap_eV": 1.6, "magnetic_order": "none"}, "notes_on_the_results": {"notes": ["Spin–orbit coupling doesn't change the gap in r²SCAN on this structure, and so is taken not to change HSE06's."]}, "run_times": {"this_property": ["HSE06 single point with band energies (80 atoms, 12 k-points, bands at 6 k-points): 45 s on 32 vCPUs (Intel Xeon).", "r²SCAN single point, 2 runs (80 atoms): 19 s (18 k-points) and 40 s (60 k-points) on 16 vCPUs (Intel Xeon).", "r²SCAN single point with band energies, 3 runs (80 atoms, 18 k-points): from 19 s (bands at 15 k-points) to 54 s (bands at 96 k-points) on 16 vCPUs (Intel Xeon), summing to 96 s.", "r²SCAN+SOC single point with band energies (80 atoms, 18 k-points, with a search for the band edges over many further k-points): 42 s on 16 vCPUs (Intel Xeon).", "Together these used 77 vCPU-minutes.", "Of these, the runs added for a study of the band edges with spin–orbit coupling (methods run: r²SCAN, r²SCAN+SOC) used 53 vCPU-minutes.", "A calculation may also rest on runs that weren't added for it."]}}